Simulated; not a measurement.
{"material": "amorphous Ta₂O₅", "defect": "N in place of O", "method": "These results are calculated by density functional theory, in the hybrid HSE06 unless a key names another functional. The film is modelled by 6 periodic cells, with no surface, which were chosen from 8 for a low energy and a wide gap. First the learned potential PET-MAD-S 1.6 quenched them from the melt at about 70 K/ps, with springs to keep hot anions from pairing. r²SCAN then aged each by keeping whichever of over 100 local disturbances lowered it, and r²SCAN+rVV10 relaxed it to zero stress. Plain r²SCAN then relaxed its atoms once more. Each site is a random O atom of a cell. The film only relaxes about the defect, and isn't melted or annealed with it, so an impurity that was there during growth may be bonded otherwise. Our plane-wave PAW DFT code relaxed each charge at fixed volume and spin, first in r²SCAN (500 eV) from distorted starts and from the neighbouring charges' structures, and then in HSE06 (450 eV) from the best of those, at Γ. Spin–orbit coupling and zero-point motion are left out. Charged cells have Kumagai and Oba's correction, and vertical levels that of Gake et al., both in our own code, with the film's dielectric constants from perturbation theory in r²SCAN, at Γ in one to three of its cells.", "known_error": "In our tests, mostly on vacancies, H and main-group guests in oxides and nitrides, a site's thermodynamic level in HSE06 moved by 0.05 eV in VASP at the same structures (root mean square), by 0.2 in a cell four times as large, and by 0.2 with 60% more starts, which moved a mean of six sites by 0.1. Most hardly moved, and a few by 1 eV or more. Those starts moved HSE06's vertical levels by 0.4 eV, and formation energies in both HSE06 and r²SCAN by 0.2, apart from two sites in Si₃N₄. Where we compared them, HSE06's gaps of such cells lay from about 1.5 eV under measured ones (SiO₂ and AlN) to about 1 over (Nb₂O₅), so whether a level near an edge is in a real film's gap isn't settled.", "check_against_measurements": "In HSE06, eleven vertical levels in amorphous oxides were 0.9 eV from measured absorption, photoemission and detrapping energies (root mean square), which misses our bar of 0.6, though an absorption also has the attraction that these leave out. The error in a change was 1.2 eV, against 2.1 for predicting none. HSE06's thermodynamic levels in two silicate glasses failed against redox potentials in melts: under 80% of pairs were in order, and changes were worse than predicting none. A melt compensates each charge and these cells don't, and the errors follow the defect's charge, by about 1 eV for each unit.", "definitions": "A level is the Fermi level at which two relaxed charges are equal in energy, whatever barrier lies between them. A vertical level keeps the atoms of its first charge, and has no attraction between electron and hole. Each method's edges are its own highest filled and lowest empty levels of the same cell with nothing added. They can be tail states, and they and the film's own traps can lie on the miscoordinated atoms that a fast quench leaves. U is the level at which a charge gains an electron less that at which it loses one. It is given only at sites where every carrier is on or beside the defect, so its mean needn't be the difference of the mean levels. A carrier counts as spread if under about half of it lies in a sphere of 15 atoms' volume. So small a cell can't hold a shallow, hydrogen-like state. A state with no unpaired electron is spin-restricted. Each method has its own state of each charge, which is the lowest that it found, except that one with a spread carrier has to be 0.7 eV lower to count, and one with a carrier trapped elsewhere 0.5 eV. Charges that weren't tried can be lower, as the film itself can trap further carriers. A bond is any contact within 0.45 Å of the covalent radii's sum that no third atom bridges at over 80°. Formation energies have the Fermi level at the method's own valence edge, and exchange atoms with N₂ molecules and O₂ molecules. They leave out what the glass itself gained, where undoing the defect shows a gain. An atom's spin or share is that in its Voronoi cell.", "charges_tried": ["+1", "0", "−1"], "site": "4 of 6", "place_angstrom": [4.81, 8.71, 12.05], "bonds_of_the_O_that_was_there_in_r2scan": "Ta at 1.90, Ta at 1.98 Å", "the_host_cells_atoms_by_number_of_bonds_in_r2scan": {"O": {"2": 60, "3": 15}, "Ta": {"4": 1, "5": 14, "6": 14, "7": 1}}, "structure_before_relaxing_made_from_the_r2scan_host": {"lattice_angstrom": [[11.385, -0.149, 0.019], [-0.15, 11.592, -0.033], [0.018, -0.032, 11.585]], "positions_angstrom": {"O1": [10.08, 2.67, 7.03], "O2": [6.6, 0.81, 3.03], "O3": [1.36, 6.99, 7.25], "O4": [3.78, 0.42, 7.86], "O5": [0.48, 7.33, 9.8], "O6": [8.26, 4.22, 11.68], "O7": [0.49, 2.14, 9.58], "O8": [6.89, 9.37, 9.47], "O9": [7.6, 3.61, 7.08], "O10": [2.51, 10.36, 0.51], "O11": [4.69, 9.65, 7.81], "O12": [7.02, 8.35, 1.96], "O13": [11.04, 9.82, 5.12], "O14": [7.84, -1.3, 3.63], "O15": [6.18, 9.3, 5.57], "O16": [6.3, 3.47, 1.63], "O17": [4.39, 12.11, 4.33], "O18": [3.3, 6.65, 11.03], "O19": [7.62, 5.57, 5.23], "O20": [2.9, 8.93, 9.8], "O21": [3.16, 3.26, 3.51], "O22": [10.96, 4.2, 2.57], "O23": [5.86, 11.61, 6.14], "O24": [5.0, 9.76, 3.15], "O25": [5.49, 5.91, 6.39], "O26": [0.71, 3.21, 4.6], "O27": [2.99, 5.38, 8.45], "O28": [10.39, 6.23, 0.28], "O29": [1.05, 8.03, 0.74], "O30": [7.23, 1.32, 10.94], "O31": [9.91, 0.61, 10.91], "O32": [1.83, 5.92, 3.08], "O33": [3.13, 7.97, 2.15], "O34": [2.7, 1.44, 5.53], "O35": [10.83, 11.57, 8.2], "O36": [8.93, 3.02, 9.53], "O37": [5.44, 6.15, 1.56], "O38": [9.92, 4.56, 5.12], "O39": [10.57, 9.06, 7.38], "O40": [4.74, -0.13, -0.85], "O41": [8.76, 2.34, 4.22], "O42": [1.4, 4.73, 10.34], "O43": [5.26, 4.44, 10.68], "O44": [5.44, 7.28, 4.06], "O45": [7.19, 8.03, 7.38], "O46": [10.53, 6.99, 5.65], "O47": [8.61, 5.39, 2.57], "O48": [8.7, 2.24, 1.59], "O49": [7.46, 10.57, 0.38], "O50": [10.63, 3.26, 0.09], "O51": [1.69, 3.47, 1.33], "O52": [5.51, 6.9, 9.08], "O53": [4.97, 2.94, 6.67], "O54": [10.93, 4.89, 8.23], "O55": [8.29, 5.77, 8.56], "O56": [1.56, 8.15, 4.63], "O57": [6.59, 11.63, 8.61], "O58": [1.82, 9.71, 7.11], "O59": [1.99, 11.42, 9.68], "O60": [3.05, 2.33, 10.8], "O61": [9.18, 7.98, 10.01], "O62": [1.12, 0.97, 0.16], "O63": [9.67, 8.7, 1.1], "O64": [7.14, 6.5, 11.04], "O65": [0.72, 9.73, 2.76], "O66": [3.63, 1.03, 1.75], "O67": [6.24, 3.42, 4.28], "O68": [1.26, 0.86, 3.19], "O69": [10.63, 0.6, 5.22], "O70": [8.32, 10.63, 6.8], "O71": [10.82, 6.96, 3.08], "O72": [11.19, 9.85, 10.6], "O73": [8.25, 7.74, 4.51], "O74": [9.77, 11.05, 2.4], "Ta75": [10.14, 10.75, 6.67], "Ta76": [4.39, 1.2, 6.33], "Ta77": [9.17, 4.08, 8.09], "Ta78": [6.02, 10.81, 4.24], "Ta79": [3.07, 0.58, 0.01], "Ta80": [1.41, 4.15, 3.03], "Ta81": [7.3, 2.46, 2.95], "Ta82": [11.18, 10.98, 3.55], "Ta83": [1.27, 3.03, 11.06], "Ta84": [6.26, 4.25, 5.96], "Ta85": [4.24, 5.78, 9.75], "Ta86": [8.92, 2.14, 11.29], "Ta87": [6.42, 4.98, 0.48], "Ta88": [9.8, 4.78, 1.17], "Ta89": [3.02, 1.44, 3.56], "Ta90": [6.43, 11.18, 10.41], "Ta91": [1.08, 5.91, 8.8], "Ta92": [5.16, 7.96, 2.25], "Ta93": [10.33, 2.7, 5.2], "Ta94": [8.29, 9.75, 1.81], "Ta95": [1.19, 7.81, 2.8], "Ta96": [0.49, 8.29, 6.22], "Ta97": [10.72, 8.1, 11.14], "Ta98": [2.96, 10.22, 8.42], "Ta99": [6.54, 9.98, 7.49], "Ta100": [7.51, 7.32, 9.38], "Ta101": [2.94, 8.55, 11.71], "Ta102": [0.22, 0.26, 10.04], "Ta103": [6.63, 7.31, 5.51], "Ta104": [9.4, 6.22, 4.26], "N105": [4.81, 8.71, 12.05]}}, "gap_in_hse06_ev": 5.05, "gap_in_r2scan_ev": 3.94, "levels": [{"charges": "+1/0", "above_valence_edge_in_hse06_ev": 2.23, "below_conduction_edge_in_hse06_ev": 2.82, "above_valence_edge_in_r2scan_ev": 1.27}, {"charges": "0/−1", "above_valence_edge_in_hse06_ev": 2.12, "below_conduction_edge_in_hse06_ev": 2.93, "above_valence_edge_in_r2scan_ev": 1.41}, {"charges": "+1/−1", "above_valence_edge_in_hse06_ev": 2.18, "below_conduction_edge_in_hse06_ev": 2.87, "above_valence_edge_in_r2scan_ev": 1.34}], "vertical_levels": [{"from_charge": "0", "to_charge": "+1", "above_valence_edge_in_hse06_ev": 0.43, "below_conduction_edge_in_hse06_ev": 4.62}, {"from_charge": "0", "to_charge": "−1", "above_valence_edge_in_hse06_ev": 3.61, "below_conduction_edge_in_hse06_ev": 1.45}, {"from_charge": "−1", "to_charge": "0", "above_valence_edge_in_hse06_ev": 0.77, "below_conduction_edge_in_hse06_ev": 4.28}], "u_by_charge_in_hse06_ev": {"0": -0.11}, "states_in_hse06": [{"charge": "+1", "unpaired_electrons": 0, "carriers": "on or beside the defect", "lowest_of_the_charges_tried_at_fermi_levels": "below 2.18 eV", "formation_energy_in_hse06_ev": 3.12, "formation_energy_in_r2scan_ev": 3.94, "correction_included_in_hse06_ev": 0.06, "bonds_of_the_added_N": "O at 1.49, Ta at 2.03, Ta at 2.20 Å", "new_bonds_between_anions": ["O10–N105 at 1.49 Å"], "other_minima": [{"uncorrected_energy_over_this_in_hse06_ev": 0.07, "unpaired_electrons": 0}, {"uncorrected_energy_over_this_in_hse06_ev": 0.22, "unpaired_electrons": 2}], "unpaired_electrons_tried_in_either_method": [0, 2], "starts": {"HSE06": 3, "r²SCAN": 16}, "largest_force_ev_per_angstrom": 0.021, "relaxed_positions_of_atoms_that_moved_over_0.15_angstrom": {"O10": [3.33, 10.12, 0.67], "O12": [6.9, 8.45, 1.83], "O18": [3.54, 6.64, 11.07], "O40": [4.75, 0.0, -0.97], "O52": [5.55, 6.77, 8.95], "O62": [1.2, 0.83, 0.22], "Ta101": [2.81, 8.35, 11.56], "N105": [4.56, 9.23, 12.09]}}, {"charge": "0", "unpaired_electrons": 1, "carriers": "on or beside the defect", "formation_energy_in_hse06_ev": 5.35, "formation_energy_in_r2scan_ev": 5.21, "bonds_of_the_added_N": "Ta at 2.03, Ta at 2.12 Å", "atoms_with_most_spin": [{"atom": "N105", "spin": 0.86}], "unpaired_electrons_tried_in_either_method": [1], "starts": {"HSE06": 1, "r²SCAN": 15}, "largest_force_ev_per_angstrom": 0.008, "relaxed_positions_of_atoms_that_moved_over_0.15_angstrom": {"O18": [3.44, 6.74, 11.04], "O30": [7.22, 1.17, 10.99], "Ta90": [6.35, 11.02, 10.5], "N105": [4.9, 8.97, 11.98]}}, {"charge": "−1", "unpaired_electrons": 0, "lowest_of_the_charges_tried_at_fermi_levels": "above 2.18 eV", "formation_energy_in_hse06_ev": 7.47, "formation_energy_in_r2scan_ev": 6.62, "correction_included_in_hse06_ev": 0.06, "bonds_of_the_added_N": "Ta at 1.87, Ta at 1.91 Å", "unpaired_electrons_tried_in_either_method": [0], "starts": {"HSE06": 1, "r²SCAN": 8}, "largest_force_ev_per_angstrom": 0.029, "relaxed_positions_of_atoms_that_moved_over_0.15_angstrom": {"Ta92": [5.18, 8.04, 2.12]}}]}